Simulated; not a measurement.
{"formula": "RbCaRuCl6", "space_group": "P312", "property": "a calculation that gave no result", "of": {"calculation": "magnetocrystalline anisotropy", "settings": {"functional": "r2SCAN", "self-consistent": false}}, "method": {"name": "magnetocrystalline anisotropy, for the crystal as relaxed in r²SCAN+rVV10", "program": "dft"}, "notes": ["The remaining notes are on the crystal's structure and ground state.", "Without a U, the gap in r²SCAN+rVV10 of a compound with moments on an open d shell can be several times too narrow.", "r²SCAN+rVV10 can choose the wrong magnetic order, or give one to a crystal that really has none."], "caution": "The crystal's structure or ground state is in some doubt; see the notes after the results.", "structure": {"cell": {"a": 6.63, "c": 7.112}, "sites": [["Rb", "1a", 0, 0, 0], ["Ca", "1d", "1/3", "2/3", 0.5], ["Ru", "1f", "2/3", "1/3", 0.5], ["Cl", "6l", 0.3782, 0.0389, 0.6953]], "relaxed_in": "r²SCAN+rVV10", "starting_structure": "a calculated one from the Alexandria database"}, "ground_state": {"method": "r²SCAN+rVV10", "program": "dft", "energy_above_hull_meV_per_atom": 69, "magnetic_order": "antiferromagnetic", "kind_of_order_is_decided_in_this_method": false}, "notes_on_the_results": {"notes": ["The anisotropy is not settled, since second variation couldn't be solved, and self-consistent runs alone aren't made for an order of so low a symmetry. The finest k-mesh has 32 points, with a smearing of 0.05 eV.", "The remaining notes are on the crystal's structure and ground state.", "The magnetic order is undecided, since the lowest states are too close to rank with confidence.", "The gap depends on the order: in r²SCAN+rVV10 and on the same k-points, another state, with a net moment of 1.0 μB per formula unit, has a gap that is 0.15 eV narrower.", "The ground state leaves out spin–orbit coupling, which is strong on Ru, and can change or remove the moments, and with them the order and any gap."]}, "run_times": {"this_calculation": ["r²SCAN single point with force-theorem magnetic anisotropy, stopped by an error (18 atoms, 32 k-points, spin-polarised): 2.4 min on 16 vCPUs (Intel Xeon).", "r²SCAN single point (18 atoms, 32 k-points, spin-polarised): 22 s on 16 vCPUs (AMD EPYC).", "pymatgen, Ewald sums of magnetic dipoles: 1 s on 4 vCPUs (Intel Xeon).", "Together these used 45 vCPU-minutes."]}}